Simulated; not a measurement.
{"material": "amorphous Si₆₁Ca₃₉ oxynitride with 9% N", "family": "silicate glasses and oxynitrides", "design": {"base": "Si", "second": "Ca", "second_percent": 39, "third": null, "third_percent": 0, "fourth": null, "fourth_percent": 0, "nitrogen": 9}, "nominal_atomic_percent": {"Ca": 15.35, "N": 5.46, "O": 55.18, "Si": 24.01}, "method": "One cell of this glass, which learned potentials quenched from the melt and DFT then relaxed. One cell's values scatter about the glass's. Springs kept the hot anions from pairing. So fast a quench leaves more disorder than a real glass has, and the composition may really crystallise or unmix. VASP then calculated the cells in r²SCAN+rVV10 at one k-point, without spin. A cell counts as relaxed if no force is over 0.15 eV/Å. A learned potential proposes how the ions follow a strain or a field, and directions in which it slides are pinned. That can leave one cell's modulus a fifth too high. The moduli are Voigt's averages, an upper bound. Neighbours are counted within 1.32 times the cation's usual distance to its three nearest anions, and their means are over the cations. The mean bond length averages each kind of bond's median. The formation energy is from the elements' crystals and molecules, whose runs had their own cutoff and k-meshes, with no correction. The electrons' responses are plain r²SCAN's. The spectrum is of independent electrons on a finer mesh, with the empty bands raised by HSE06's shift. Tauc's line is fitted where α is 30,000 to 200,000 per cm, and no gap is given where it ends well below the cells' lowest transitions. The index is at 633 nm, from ε∞ in a finite field, with that spectrum's dispersion.", "check_against_measurements": {"summary": "Against measurements on dense films and bulk glasses of oxides and oxynitrides, this method's mean error, and its root-mean-square error in a change, were: density 1% low and 5% (45 cases); Young's modulus 18% low and 21% (29 cases); index 1% high and 3% (34 cases); dielectric constant κ 3% low and 37% (76 cases); Tauc gap 13% low and 23% (31 cases, and 1 with no value). Over amorphous materials of all sorts, they were 1% high and 2% for 50 bond lengths, and 1% high and 13% for 53 coordination numbers. No formation energy or thermal conductivity was compared.", "properties": {"density": {"bar": "met", "least_change_taken_as_resolved": "12%"}, "Young's modulus": {"bar": "missed, with an error in a change of 21% (23% among films), against a bar of 11% and 64% for predicting no change", "least_change_taken_as_resolved": "26%"}, "refractive index": {"bar": "missed, with an error in a change of 4.1% among films, against a bar of 3.5% and 19% for predicting no change", "least_change_taken_as_resolved": "7%"}, "dielectric constant κ": {"bar": "missed, with an error in a change of 37% (45% among films), against a bar of 15% and 90% for predicting no change", "least_change_taken_as_resolved": "57%"}, "Tauc gap": {"bar": "missed, with an error in a change of 23%, against a bar of 9% and 39% for predicting no change", "least_change_taken_as_resolved": "26%"}, "mean bond length": {"bar": "missed, with an error in a change of 2.7% among films, against a bar of 2% and 22% for predicting no change", "least_change_taken_as_resolved": "4%"}, "mean coordination number": {"bar": "missed, with an error in a change of 13% (15% among films), against a bar of 10% and 69% for predicting no change", "least_change_taken_as_resolved": "17%"}}}, "atoms_in_the_cell": {"Ca": 15, "N": 4, "O": 55, "Si": 23}, "density_g_per_cm3": 2.817, "youngs_modulus_gpa": 82.587, "mean_coordination": 5.026, "mean_bond_length_angstrom": 2.052, "formation_energy_ev_per_atom": -3.022, "static_dielectric_constant": 8.481, "refractive_index": 1.651, "tauc_gap_ev": 6.079, "bulk_modulus_gpa": 65.171, "shear_modulus_gpa": 32.04, "electronic_dielectric_constant": 2.679, "hse06_gap_between_levels_at_gamma_ev": 5.299, "failures": [], "structure_from_the_learned_potential": {"cubic_cell_side_angstrom": 10.963, "positions_angstrom": {"Ca": [[1.183, 9.322, 10.276], [9.907, 1.979, 6.838], [8.607, 9.845, 4.193], [8.969, 6.057, 6.352], [4.908, 5.917, 1.314], [6.97, 9.523, 7.645], [7.509, 3.812, 0.703], [5.638, 2.431, 6.328], [9.218, 7.671, 10.23], [4.543, 1.678, 2.91], [8.197, 0.378, 0.937], [5.649, 6.005, 8.633], [0.073, 6.498, 3.263], [1.55, 7.374, 6.766], [10.433, 2.365, 3.226]], "N": [[4.123, 5.927, 3.934], [1.04, 2.994, 10.922], [2.055, 1.686, 2.318], [7.753, 0.505, 9.547]], "O": [[8.913, 6.029, 4.009], [7.517, 1.915, 7.27], [8.806, 9.446, 1.807], [4.153, 0.407, 5.186], [6.97, 5.533, 2.081], [6.526, 10.087, 5.459], [9.766, 4.715, 10.383], [10.858, 4.513, 1.911], [3.716, 2.411, 0.201], [3.955, 7.991, 2.429], [7.197, 8.556, 9.768], [10.569, 7.957, 8.216], [8.019, 5.888, 8.769], [2.097, 4.376, 6.667], [5.093, 8.001, 7.633], [5.14, 10.336, 3.155], [3.094, 10.263, 1.529], [10.924, 3.196, 5.314], [0.436, 10.419, 1.589], [1.245, 2.559, 8.258], [5.564, 2.156, 9.114], [5.087, 7.17, 10.539], [4.35, 8.616, 4.914], [3.052, 4.173, 1.922], [10.345, 0.419, 4.872], [3.451, 2.033, 7.001], [4.205, 3.589, 4.329], [5.026, 4.774, 6.591], [10.888, 7.906, 0.956], [9.915, 9.931, 10.224], [5.678, 9.365, 0.937], [1.753, 10.409, 3.847], [7.828, 3.32, 9.457], [1.607, 0.408, 6.188], [9.468, 2.529, 0.916], [6.641, 5.074, 4.693], [3.537, 3.815, 8.892], [10.54, 8.733, 3.51], [4.742, 9.629, 9.59], [6.543, 2.065, 1.772], [5.425, 4.368, 10.614], [8.707, 8.421, 6.356], [3.773, 10.328, 7.406], [0.161, 5.887, 5.785], [1.705, 0.456, 9.895], [8.198, 3.558, 3.269], [6.288, 1.983, 4.34], [2.024, 7.47, 4.429], [2.552, 8.304, 8.597], [10.27, 1.455, 9.232], [9.522, 10.474, 7.675], [9.613, 4.15, 7.632], [0.325, 9.215, 6.073], [1.647, 4.63, 4.097], [8.486, 0.978, 3.164]], "Si": [[8.871, 4.521, 8.977], [7.37, 2.109, 3.195], [2.341, 2.777, 1.072], [0.857, 4.471, 5.559], [3.52, 7.555, 3.99], [3.979, 8.957, 8.306], [5.068, 4.958, 5.019], [7.208, 1.909, 8.85], [5.746, 8.632, 10.418], [4.445, 9.477, 1.951], [10.525, 3.719, 0.567], [4.59, 3.154, 9.99], [0.689, 10.512, 5.094], [2.582, 3.241, 7.714], [9.348, 0.073, 9.248], [3.118, 4.554, 3.52], [10.371, 9.09, 1.948], [7.73, 5.152, 3.448], [10.012, 8.981, 7.115], [5.111, 10.055, 4.789], [0.881, 1.766, 9.664], [1.788, 0.024, 2.305], [3.158, 0.503, 6.491]]}}, "structure_relaxed_by_dft": {"cubic_cell_side_angstrom": 10.878, "positions_angstrom": {"Ca": [[1.202, 9.238, 10.189], [9.933, 1.813, 6.763], [8.467, 9.826, 4.276], [8.773, 5.975, 6.223], [4.831, 5.861, 1.258], [6.956, 9.51, 7.641], [7.457, 3.743, 0.649], [5.568, 2.285, 6.322], [9.201, 7.498, 10.251], [4.486, 1.682, 2.915], [7.696, 0.034, 1.012], [5.607, 5.934, 8.533], [0.109, 6.49, 3.232], [1.524, 7.205, 6.793], [10.351, 2.217, 3.148]], "N": [[4.104, 5.906, 3.918], [1.056, 3.043, 10.806], [2.063, 1.766, 2.315], [7.669, 0.462, 9.587]], "O": [[8.836, 6.109, 3.87], [7.477, 1.723, 7.217], [8.765, 9.268, 1.996], [4.098, 0.437, 5.079], [6.906, 5.51, 1.978], [6.475, 10.089, 5.485], [9.699, 4.754, 10.226], [10.843, 4.685, 1.816], [3.711, 2.403, 0.198], [3.902, 7.97, 2.396], [7.216, 8.443, 9.755], [10.521, 7.85, 8.307], [7.929, 5.814, 8.6], [2.003, 4.396, 6.63], [5.096, 7.942, 7.551], [5.193, 10.257, 3.122], [3.137, 10.284, 1.458], [10.832, 3.111, 5.211], [0.422, 10.489, 1.601], [1.169, 2.498, 8.165], [5.512, 2.116, 8.995], [4.979, 7.153, 10.433], [4.359, 8.565, 4.884], [3.031, 4.227, 1.87], [10.219, 0.334, 4.839], [3.31, 2.011, 6.844], [4.162, 3.566, 4.276], [5.023, 4.675, 6.546], [0.058, 7.897, 1.178], [9.822, 9.786, 10.303], [5.688, 9.327, 0.912], [1.851, 10.334, 3.758], [7.789, 3.261, 9.338], [1.507, 0.222, 6.046], [9.433, 2.633, 0.939], [6.626, 5.099, 4.631], [3.468, 3.757, 8.788], [10.65, 8.979, 3.671], [4.806, 9.61, 9.453], [6.434, 2.058, 1.744], [5.391, 4.358, 10.454], [8.612, 8.31, 6.413], [3.779, 10.282, 7.287], [0.065, 5.845, 5.691], [1.712, 0.463, 9.864], [8.148, 3.565, 3.205], [6.253, 2.031, 4.32], [2.006, 7.451, 4.43], [2.566, 8.271, 8.538], [10.17, 1.415, 9.258], [9.463, 10.325, 7.752], [9.544, 4.063, 7.486], [0.296, 9.005, 6.094], [1.615, 4.625, 4.053], [8.369, 0.938, 3.072]], "Si": [[8.809, 4.467, 8.828], [7.308, 2.124, 3.144], [2.341, 2.828, 1.043], [0.778, 4.43, 5.485], [3.503, 7.525, 3.974], [3.985, 8.924, 8.196], [5.058, 4.903, 4.973], [7.165, 1.831, 8.793], [5.729, 8.561, 10.31], [4.435, 9.438, 1.923], [10.474, 3.804, 0.542], [4.55, 3.124, 9.87], [0.57, 10.145, 4.854], [2.496, 3.205, 7.616], [9.272, 0.033, 9.326], [3.085, 4.554, 3.485], [10.368, 9.15, 2.038], [7.68, 5.166, 3.347], [9.942, 8.837, 7.17], [5.083, 10.013, 4.765], [0.864, 1.764, 9.622], [1.834, 0.11, 2.267], [3.027, 0.463, 6.348]]}}, "run_times": ["melt and quench on the learned potential PET-MAD-S 1.6 (with VASP's single points, to correct its pressure), 6 runs (97 to 104 atoms): 4,112 to 6,992 s each on 4 vCPUs (AMD EPYC, Intel Xeon).", "r²SCAN+rVV10 relaxation in VASP, 6 runs (97 to 104 atoms): 354 to 1,529 s each on 16 vCPUs (AMD EPYC, Intel Xeon).", "r²SCAN response to a field in VASP, 4 runs (97 to 104 atoms): 1,422 to 2,436 s each on 16 vCPUs (AMD EPYC).", "r²SCAN+rVV10 force constants in VASP, 4 runs (97 to 104 atoms): 440 to 926 s each on 16 vCPUs (Intel Xeon).", "r²SCAN+rVV10 elastic constants in VASP, 6 runs (97 to 104 atoms): 737 to 1,112 s each on 16 vCPUs (AMD EPYC, Intel Xeon).", "HSE06 levels in VASP, 4 runs (97 to 104 atoms): 175 to 219 s each on 16 vCPUs (AMD EPYC, Intel Xeon).", "r²SCAN optical spectrum in VASP, 4 runs (97 to 104 atoms): 517 to 939 s each on 16 vCPUs (AMD EPYC).", "r²SCAN response to a field in VASP (again, by damped steps, as the Born charges had missed their sum rule) (99 atoms): 2,783 s on 16 vCPUs (AMD EPYC)."]}